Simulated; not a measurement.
{"property": "capture of carriers at a defect's level", "host": "bixbyite In₂O₃", "formula": "In2O3", "space_group": "Ia-3", "defect": "an interstitial H next to an interstitial O", "symbol": "H_i–O_i", "level": "(+1/0)", "method": "Every value is calculated by DFT, and not measured, in our plane-wave PAW DFT code. Each is under its method's name: the screened hybrid HSE06; DD-r²SCAN, which is r²SCAN with a share of 1/ε∞ = 0.232 of unscreened exact exchange; the middle-range hybrid HISS; or plain r²SCAN, whose gap is too narrow. The cell has 160 sites, on r²SCAN's lattice, with one mean-value k-point and smooth cutoffs centred on 510 eV (HSE06 and HISS) and 540 eV (DD-r²SCAN and r²SCAN). Each charge's start came from a search of many sites, shapes and spins in r²SCAN and HSE06, on an earlier build. HSE06 relaxed those starts. To find two states that a downhill path joins, one charge's structure is then given the other charge and relaxed. Each method relaxed both states at those spins, and followed each along the line through the minima, with closed shells kept unpolarised. Lower electronic states were searched for at both minima's structures, and not at the other points. The points take a looser SCF tolerance than the default, which moved a test's energy by under 0.2 meV. Where the carrier leaves its orbital on the defect, the difference of the two curves is extended as a straight line. Levels have Kumagai and Oba's correction (Phys. Rev. B 89, 195205), and count from that method's own band edges. The ions beyond the cell are added, as a second vibration that a point charge displaces, to the relaxation energies, Huang–Rhys factors, light, barriers and cross-sections. Cross-sections follow Alkauskas, Yan and Van de Walle (Phys. Rev. B 90, 075202), on each method's anharmonic curves. All take HSE06's electron–phonon coupling with the bands within 26 meV of the edge, uncorrected for the cell's charge, and a point charge's Sommerfeld factor at HSE06's harmonic mean mass. That analysis is by our own code. There is no spin–orbit coupling, dispersion term, vibrational entropy or narrowing of the gap by vibrations.", "lab_check": {"result": "This kind missed most of the marks that were set before it was compared with measurements. Only its levels passed. The figures are HSE06's, mostly for Si, Ge and GaN, and no gate oxide or silicon nitride was checked.", "levels": "Passed in HSE06 and DD-r²SCAN, and missed in the other two. 55 of 57 were found, and missed by 0.13 eV on average (10% of the gap), and by up to 0.67. DD-r²SCAN's missed by 0.13, HISS's by 0.18 and r²SCAN's by 0.28. Differences within a host missed by 0.14 eV, which is 90% of their mean size, though those over 0.2 eV had the right sign in 93% of pairs. The only three in oxides (Ga₂O₃ and ZnO) were all about 0.4 eV too shallow (34 to 71% of their depth). HSE06's gaps of GaN and AlN are 8% too narrow, and the other hybrids' 5 to 16% too wide. Oxides' gaps may be further off.", "relaxation_energies": "Missed. 20 were too large by 0.17 eV on average (53% of the measured mean), as an offset and not a factor, and the other hybrids' were larger still. In GaN about 0.07 eV of that comes from how the measured ones are defined. Changes within a host were good to 28%, and those over 0.1 eV had the right sign in 96% of pairs. Ten phonon energies were 37% too low, largely as they leave out the ions beyond the cell.", "light": "Missed. All 16 energies were too low, by 0.45 eV on average (17%; DD-r²SCAN's missed by 12% and HISS's by 11%) and by up to 1.3 in ZnO, though changes over 0.2 eV within a host all had the right sign. Ten widths in GaN were within 11% on average, but their order was unreliable.", "cross_sections": "Missed badly. 30 of 44 got a value. The 16 that release under three times their relaxation energy were off by a median factor of 10, and by up to 10⁵. The other 14 were off by a median factor of about 6,000, and by up to 10¹⁰ or more, nearly all too low, as were all 7 at attractive centres.", "barriers": "Missed. The cross-sections' own had a value for only 11, which missed by 0.02 eV on average, or as much as their size. Of the 16 classical barriers on the curves, 8 were under 0.1 eV, and the rest were 0.12 to 2.3 eV. So a high barrier or a small cross-section here doesn't show that the real capture is slow."}, "known_error": "A random sample, of 69 levels of 25 defects, was repeated in HSE06 in a cell about twice as large, at one k-point. In gaps over 2 eV the levels moved by 0.3% of the gap on average, the relaxation energies by 1.5% of their mean and the barriers by 5% of theirs. In narrower gaps those were 1.3%, 7% and 27%, the last mostly in a few cases. Cross-sections typically moved under twofold, but at worst by over 10⁵ (in Ge). By the later, fuller set of those repeats, about one in nine distances between the minima, and one in seven Huang–Rhys factors, moved by 10% or more. Searching 26 crossings in all coordinates changed their barriers by about 20% of their mean, and lowered 5 by over 0.1 eV. In a small cell, VASP's HSE06 repeated 172 sums of the two relaxation energies to 0.3% of their mean in the wider gaps, and to 0.5% in the narrower. In one more it ended in another electronic state, and was 55% higher. A barrier that rests on an extended curve is rough. Searching 61 defects again, with three times the random moves, found a lower state at 7 of their 183 stable charges (4%).", "definitions": "Q is the mass-weighted distance along the straight line from the higher charge's minimum (x = 0) to the lower's (x = 1). A charge's relaxation energy is its energy at the other's structure above its own minimum. Its phonon energy is from the cell's curvature along Q about that minimum, and its Huang–Rhys factor counts the phonons in its relaxation. A barrier on the curves is the least classical energy at which the two states meet, with the carrier at its band's edge. Tunnelling or a crossing off the line can make a real activation energy far lower, and a repulsive centre's field adds to it. Marcus's is (released − λ)²/4λ, for the mean relaxation energy λ, where the two are within twofold. A capture is inverted if it releases more than the final charge's relaxation energy. Light's energies are vertical ones, between the level and that band's edge. They're given where they lie in the gap and both charges keep the carrier on the defect, and don't show that it glows. A width is at half height, for a Gaussian. It takes one vibration along the line for all those in the cell, and so is narrower than they would give wherever soft and stiff ones both take part. A cross-section is for direct capture by many phonons alone, into one final structure, and is the coefficient over √(3kT/m), with the density-of-states mass. It leaves out capture through excited or hydrogen-like states, other vibrations, Auger capture and light, so a real one can be far larger. The carrier is taken to be in its band, though many oxides trap holes by themselves. A host's atom between the sites, with an empty site beside it, has sometimes just swung aside by about 1 Å, with its bonds whole. A small v is a vacancy.", "notes_with_values_in_HSE06_unless_they_name_another_method": ["In this host HSE06 traps a hole with no defect, about 0.12 eV from its band's edge. So a defect binds one only by as much as its level is deeper than that.", "Some of these results are doubtful; see the notes after them."], "band_gap_eV": {"HSE06": 2.6, "DD-r²SCAN": 3.52, "HISS": 3.55, "r²SCAN": 1.67}, "level_above_valence_band_eV": {"HSE06": 1.77, "DD-r²SCAN": 2.03, "HISS": 2.24, "r²SCAN": 0.76}, "distance_between_the_minima_u½Å": {"HSE06": 6.88, "DD-r²SCAN": 6.85, "HISS": 7.02, "r²SCAN": 6.73}, "longest_move_of_an_atom_Å": {"HSE06": 1.17, "DD-r²SCAN": 1.18, "HISS": 1.23, "r²SCAN": 1.07}, "part_of_each_relaxation_energy_from_ions_beyond_the_cell_eV": 0.22, "states": [{"charge": 1, "net_spin_μB": 0, "structure_in_HSE06": "One H lies between the sites, with 1 O at 0.98 Å. One O lies between the sites, with 1 O at 1.47 Å and 2 In at 2.11 to 2.17 Å. Those two atoms are 4.17 Å apart. Of the host's other atoms, these have drawn apart: In–O from 2.21 to 2.89 Å.", "relaxation_is_a_rough_one_from_an_extended_curve_in": "r²SCAN", "relaxation_energy_eV": {"HSE06": 2.53, "DD-r²SCAN": 2.78, "HISS": 3.33, "r²SCAN": 1.45}, "phonon_energy_meV": {"HSE06": 42, "DD-r²SCAN": 43, "HISS": 47, "r²SCAN": 37}, "Huang_Rhys_factor": {"HSE06": 58.0, "DD-r²SCAN": 62.0, "HISS": 69.0, "r²SCAN": 36.0}}, {"charge": 0, "net_spin_μB": 1, "structure_in_HSE06": "One H lies between the sites, with 1 O at 0.97 Å. One O lies between the sites, with 4 In at 2.13 to 2.64 Å and 5 O at 2.42 to 2.64 Å. Those two atoms are 3.44 Å apart. Of the host's other atoms, these have drawn apart: In–O from 2.21 to 3.22 Å.", "relaxation_is_a_rough_one_from_an_extended_curve_in": "HSE06, DD-r²SCAN, HISS and r²SCAN", "relaxation_energy_eV": {"HSE06": 3.92, "DD-r²SCAN": 4.39, "HISS": 4.76, "r²SCAN": 3.2}, "phonon_energy_meV": {"HSE06": 31, "DD-r²SCAN": 34, "HISS": 36, "r²SCAN": 28}, "Huang_Rhys_factor": {"HSE06": 120.0, "DD-r²SCAN": 130.0, "HISS": 130.0, "r²SCAN": 110.0}}], "electron_capture": {"reaction": "H_i–O_i(+1) + e⁻ → H_i–O_i(0)", "centre": "attractive", "energy_released_eV": {"HSE06": 0.84, "DD-r²SCAN": 1.49, "HISS": 1.31, "r²SCAN": 0.91}, "barrier_rests_on_an_extended_curve_in": "DD-r²SCAN", "Marcus's_barrier_eV": {"HSE06": 0.44, "DD-r²SCAN": 0.31, "HISS": 0.46}, "no_cross_section": "No usable electron–phonon coupling was obtained."}, "hole_capture": {"reaction": "H_i–O_i(0) + h⁺ → H_i–O_i(+1)", "centre": "neutral", "energy_released_eV": {"HSE06": 1.77, "DD-r²SCAN": 2.03, "HISS": 2.24, "r²SCAN": 0.76}, "Marcus's_barrier_eV": {"HSE06": 0.16, "DD-r²SCAN": 0.17, "HISS": 0.2}, "no_cross_section": "No usable electron–phonon coupling was obtained."}, "agreement_between_methods": {"the_level_lies": {"in the gap's upper half": "HSE06, DD-r²SCAN and HISS", "in the gap's lower half": "r²SCAN"}, "the_lower_barrier_on_the_curves_is": {"the hole's": "HSE06, DD-r²SCAN, HISS and r²SCAN"}, "the_electron's_capture_is": {"not inverted": "HSE06, DD-r²SCAN, HISS and r²SCAN"}, "the_hole's_capture_is": {"not inverted": "HSE06, DD-r²SCAN, HISS and r²SCAN"}, "range_of_λ_among_the_hybrids_as_percent_of_its_mean": 23}, "atoms_in_HSE06": {"orbital_that_takes_the_carrier": "By Löwdin's projections at x = 0.5 and one k-point, which can make like atoms differ, it has 48% on O1 (mostly p) and 34% on O3 (mostly p), and 2% on the half of the atoms that is furthest from the defect.", "bonds_and_near_distances_that_change_most_Å_from_+1_to_0": ["In4–O1 3.218 → 2.181", "O3–O1 1.468 → 2.422", "In1–O3 2.846 → 2.261", "In1–O1 2.114 → 2.499", "In1–O10 2.121 → 2.258", "In4–O4 2.255 → 2.385"], "columns": "atom | place at x = 0, in Å from the defect's middle | move to x = 1, in Å | moments at x = 0 and 1, in μB | Bader charges likewise", "nearest_atoms": ["H1 | -1.40 1.51 -0.33 | -0.13 0.17 -0.14 | 0.00 0.00 | 0.60 0.61", "O1 | 1.40 -1.51 0.33 | -1.11 0.36 -0.05 | 0.00 0.74 | -0.69 -0.84", "O2 | -0.70 0.99 0.13 | -0.15 0.17 -0.12 | 0.00 0.01 | -1.30 -1.29", "O3 | 2.70 -1.46 1.00 | -0.10 -0.20 -0.23 | 0.00 0.10 | -0.77 -1.26", "O4 | -2.54 1.13 -1.96 | -0.04 0.04 -0.05 | 0.00 0.00 | -1.33 -1.32", "O5 | -2.55 3.08 0.28 | -0.04 0.06 -0.02 | 0.00 0.00 | -1.33 -1.33", "In1 | 1.58 -3.14 -1.01 | 0.05 0.20 0.19 | 0.00 0.01 | 1.99 2.00", "In2 | 1.36 -0.01 1.89 | 0.07 -0.21 -0.07 | 0.00 0.01 | 2.00 1.98", "In3 | -1.22 2.25 1.85 | 0.01 -0.03 -0.03 | 0.00 0.00 | 1.98 1.98", "In4 | -1.20 -0.57 -1.31 | 0.07 -0.01 0.04 | 0.00 0.01 | 1.98 2.01", "In5 | 1.00 2.15 -0.87 | -0.02 -0.02 0.01 | 0.00 0.00 | 1.97 1.97", "O6 | 0.21 -1.57 2.75 | 0.05 -0.09 0.10 | 0.00 0.00 | -1.30 -1.30", "O7 | 0.23 0.71 -2.39 | 0.00 0.00 -0.04 | 0.00 0.00 | -1.31 -1.31", "O8 | 0.21 3.46 0.75 | 0.00 0.01 0.00 | 0.00 0.00 | -1.31 -1.31", "O9 | -2.12 -1.56 0.32 | -0.08 0.02 0.02 | 0.00 0.09 | -1.31 -1.27", "O10 | 2.48 -4.37 -2.48 | -0.03 0.05 0.07 | 0.00 0.00 | -1.30 -1.31"]}, "curves_in_HSE06": {"columns": "x | Q in u½Å | the cell's energy in eV above its own minimum, of H_i–O_i(+1) | of H_i–O_i(0). Brackets mark a point that the curve leaves out, as one charge's electrons are changing their state there or before it, and a dash one that wasn't obtained.", "points": ["-0.44 | -3.02 | 2.578 | (3.871)", "-0.33 | -2.26 | 1.408 | (2.705)", "-0.22 | -1.55 | 0.623 | (1.923)", "-0.13 | -0.87 | 0.183 | (1.487)", "0.00 | 0.00 | 0.000 | (1.307)", "0.10 | 0.69 | 0.092 | (1.402)", "0.20 | 1.38 | 0.330 | (1.641)", "0.30 | 2.06 | 0.657 | 1.757", "0.40 | 2.75 | 1.022 | 1.236", "0.50 | 3.44 | 1.382 | 0.827", "0.60 | 4.13 | 1.699 | 0.525", "0.70 | 4.81 | 1.949 | 0.306", "0.80 | 5.50 | 2.114 | 0.150", "0.90 | 6.19 | 2.217 | 0.044", "1.00 | 6.88 | 2.312 | 0.000", "1.19 | 8.16 | 2.647 | 0.244", "1.28 | 8.84 | (2.992) | 0.627", "1.41 | 9.67 | (3.687) | 1.431", "1.52 | 10.49 | – | 2.638"]}, "host_crystal": {"primitive_cell_Å": ["5.0785 5.0785 5.0785", "5.0785 -5.0785 -5.0785", "-5.0785 5.0785 -5.0785"], "supercell_matrix": [[-1, 1, 0], [-1, -1, -2], [-1, -2, -1]], "nearest_image_Å": 14.4, "means_over_directions_in_r²SCAN": {"optical_permittivity": 4.31, "static_permittivity": 10.5, "mean_longitudinal_optical_phonon_meV": 70}, "masses_of_one_band_and_valley_in_HSE06": {"electron": {"density_of_states": 0.22, "harmonic_mean": 0.22}, "hole": {"density_of_states": 5.0, "harmonic_mean": 4.4}}}, "notes_on_the_results": {"notes_with_values_in_HSE06_unless_they_name_another_method": ["This H_i–O_i(+1) lies 0.43 eV above the lowest that was found at that charge, and so is metastable. The level between the two charges' lowest states is at 2.19 eV from the valence band's edge.", "At the other charge's structure H_i–O_i(+1) has a lower electronic state than the one whose values are given: by 0.63 eV in HSE06 (net spin 2 μB), 0.89 eV in DD-r²SCAN (net spin 2 μB) and 0.94 eV in HISS (net spin 2 μB).", "H_i–O_i(0) is never the lowest charge (a negative U), by at least 0.31 eV: +1 and -1 are equal at 1.89 eV from the valence band's edge.", "In HSE06, DD-r²SCAN, HISS and r²SCAN an atom moves by over 0.6 Å, so one straight vibration describes the change only roughly."]}, "run_times": ["HSE06 relaxation and search for lower electronic states in our DFT code, 4 runs (162 atoms): 24 to 36 s each on one H100.", "HSE06 in our DFT code: both charges' relaxations, the points of both curves, and the searches for lower electronic states (162 atoms): 352 s on one H100.", "HSE06 relaxation of the perfect supercell, and band edges in the primitive cell, in our DFT code (160 atoms): 18 s on one H200.", "DD-r²SCAN in our DFT code: both charges' relaxations, the points of both curves, and the searches for lower electronic states (162 atoms): 444 s on one H100.", "DD-r²SCAN relaxation of the perfect supercell, and band edges in the primitive cell, in our DFT code (160 atoms): 17 s on one H100.", "HISS in our DFT code: both charges' relaxations, the points of both curves, and the searches for lower electronic states (162 atoms): 441 s on one H100.", "HISS relaxation of the perfect supercell, and band edges in the primitive cell, in our DFT code (160 atoms): 38 s on one H200.", "r²SCAN in our DFT code: both charges' relaxations, the points of both curves, and the searches for lower electronic states (162 atoms): 1,562 s on 32 vCPUs (AMD EPYC 9755).", "r²SCAN relaxation of the perfect supercell, and band edges in the primitive cell, in our DFT code (160 atoms): 28 s on 32 vCPUs (AMD EPYC)."]}